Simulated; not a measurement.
{"formula": "Sr3PtAg", "space_group": "Cmmm", "property": "Bader charges", "method": {"name": "r²SCAN, with Bader's analysis of the density", "program": "our DFT code", "known_error": "In our tests on over 100 crystals, our DFT code's and VASP's mean charges of an element differed by 0.01 e in the median, and by about 0.3 e at most, in perchlorates, where our DFT code's match a calculation with all the electrons."}, "notes": ["Sites are numbered by element in the order of the structure's list, and are given only where an element's atoms differ by 0.05 e or more.", "A Bader charge is not an oxidation state: in a salt it's usually smaller, and in an alloy it also counts how the atoms share the space.", "Our own script averages the atoms' charges, and gives any maximum of the density on a bond between two like atoms of a non-metal or metalloid to those atoms.", "Electrons between the atoms, as in an electride, count as an atom's unless the density has a maximum there.", "The values leave out spin–orbit coupling."], "structure": {"cell": {"a": 10.762, "b": 15.184, "c": 4.353}, "sites": [["Sr", "4i", 0, 0.3386, 0], ["Sr", "8q", 0.1859, 0.1257, 0.5], ["Pt", "4e", 0.25, 0.25, 0], ["Ag", "2a", 0, 0, 0], ["Ag", "2c", 0.5, 0, 0.5]], "relaxed_in": "r²SCAN", "starting_structure": "a calculated one from the Alexandria database"}, "values": {"mean_charges_e": {"Sr": 1.23, "Pt": -2.12, "Ag": -1.55}, "charges_of_unlike_sites_e": {"Ag1": -1.43, "Ag2": -1.68}, "mean_basin_volumes_Å3": {"Sr": 25.1, "Pt": 48.0, "Ag": 54.6}}, "ground_state": {"method": "r²SCAN", "program": "our DFT code", "energy_above_hull_meV_per_atom": 96, "magnetic_order": "none"}, "run_times": {"this_property": ["Our DFT code, r²SCAN single point with Bader charges (10 atoms, 288 k-points): 62 s on 4 vCPUs (Intel Xeon)."]}}